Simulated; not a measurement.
{"material": "amorphous As₁₂Se₈₈", "nominal_atomic_percent": {"As": 12.0, "Se": 88.0}, "how_its_cells_were_made": "A learned potential (a NEP) cooled 6 melts of about 100 atoms (starting temperature 1200 K) at 0.7 K/ps, under 0.3 GPa, and another, PET-MAD, annealed them. VASP, in r²SCAN+rVV10 without spin, then relaxed each glass's atoms and volume at 0 K. The melts were cooled under a load, which was chosen to bring six trial glasses near their measured densities. So fast a quench leaves more disorder than a real glass has, and the composition may really crystallise or unmix.", "cell": "Number 2 of 6. One cell's values scatter about the glass's.", "atoms_in_the_cell": {"As": 12, "Se": 88}, "structure": {"method": "A learned potential's quench, last relaxed in r²SCAN+rVV10 by our DFT code.", "cubic_cell_side_angstrom": 14.568, "positions_angstrom": {"As": [[1.56, 9.3, 3.88], [6.52, 14.03, 4.7], [1.74, 6.25, 3.02], [13.19, 0.25, 14.52], [6.35, 9.52, 1.79], [13.28, 8.02, 2.55], [5.13, 8.34, 12.62], [10.49, 5.61, 0.65], [7.01, 11.19, 11.06], [11.75, 9.14, 11.73], [7.85, 3.68, 7.9], [2.3, 12.11, 2.38]], "Se": [[12.82, 10.19, 5.97], [10.47, 10.29, 5.91], [7.86, 0.22, 0.3], [13.14, 14.53, 12.11], [12.93, 6.85, 7.69], [9.31, 12.65, 8.78], [13.32, 9.15, 8.04], [1.89, 0.17, 11.93], [1.83, 0.25, 9.57], [5.27, 13.19, 1.44], [11.92, 6.09, 13.33], [12.28, 11.57, 1.9], [9.54, 9.98, 14.4], [14.34, 7.35, 0.49], [0.82, 2.87, 3.65], [1.95, 0.0, 5.33], [4.95, 3.94, 2.15], [4.17, 2.45, 13.91], [4.69, 11.88, 11.28], [12.37, 14.34, 8.95], [1.11, 12.49, 0.34], [2.84, 8.5, 7.02], [14.02, 6.11, 3.82], [10.89, 11.91, 0.04], [2.62, 5.76, 12.71], [9.76, 12.49, 6.51], [9.01, 6.82, 11.32], [4.13, 10.56, 13.12], [3.74, 9.15, 4.94], [10.89, 4.74, 4.52], [13.04, 2.67, 14.36], [2.99, 5.48, 4.93], [0.7, 11.54, 4.17], [12.32, 3.23, 7.68], [1.72, 4.07, 1.87], [0.34, 3.53, 13.22], [9.41, 0.09, 11.58], [7.94, 1.33, 7.34], [8.47, 0.71, 4.01], [4.75, 5.93, 3.43], [0.99, 0.28, 0.43], [0.34, 5.87, 6.9], [3.89, 10.05, 8.47], [13.81, 12.28, 11.84], [2.44, 9.78, 1.69], [11.01, 7.45, 2.2], [5.75, 0.8, 6.58], [7.95, 8.01, 6.64], [3.6, 7.2, 11.15], [7.33, 3.76, 2.38], [13.73, 7.93, 10.89], [9.71, 1.17, 13.69], [7.34, 9.75, 5.18], [4.13, 0.45, 12.64], [10.3, 8.26, 9.97], [0.69, 9.22, 12.17], [8.93, 13.84, 2.17], [11.97, 11.3, 10.66], [8.34, 6.63, 0.08], [0.81, 3.32, 9.5], [4.77, 0.2, 3.14], [7.01, 11.93, 8.79], [10.95, 1.92, 2.22], [7.84, 6.03, 2.34], [1.3, 12.68, 8.75], [7.16, 0.59, 11.25], [13.84, 3.93, 11.13], [1.72, 5.38, 8.75], [12.29, 3.8, 2.8], [2.67, 2.23, 5.06], [0.04, 1.13, 6.41], [14.02, 9.53, 14.1], [3.25, 12.1, 7.57], [7.22, 2.98, 11.21], [12.76, 14.27, 6.67], [6.46, 8.84, 10.71], [7.28, 10.63, 14.39], [4.56, 4.28, 12.52], [10.47, 5.03, 11.79], [10.6, 3.0, 5.97], [6.66, 4.52, 5.97], [11.18, 1.89, 9.18], [11.63, 12.98, 3.7], [8.4, 9.45, 3.08], [6.11, 6.58, 6.96], [5.42, 11.41, 3.03], [12.58, 0.47, 3.27], [5.95, 3.62, 9.38]]}}, "density": {"method": "The volume that VASP's r²SCAN+rVV10 gave after the learned potential's quench.", "known_error": "It was about 4% under the measured density in 32 chalcogenide glasses and films.", "g_per_cm3": 4.22}, "thermal_conductivity": {"method": "Calculated by the harmonic theory of Allen and Feldman, in r²SCAN+rVV10 without spin, by our plane-wave PAW DFT code. That relaxed the cell's atoms again at its volume, to 0.003 eV/Å, and found its force constants by perturbation theory, at 300 eV and Γ. They were interpolated to 4×4×4 wavevectors, with the long-ranged forces of the Born charges. A mode's diffusivity sums its couplings to the others by the heat flux, and we gave that sum's delta function a Gaussian's standard deviation of 0.34 meV, which is four spacings of the lower half of the modes. The modes have Bose–Einstein statistics, and the structure is frozen at every temperature. Anharmonicity, the long free paths of sound waves, any electrons' heat and a film's interfaces are left out.", "known_error": "It usually reads low, and it failed its check on changes. For about 35 chalcogenide glasses and films at room temperature, it gave a median of about 0.75 of the measured value, and 0.6 to 1.15 for eight in ten. Most bulk selenides read about 0.7, as did Ge₂Sb₂Te₅, the best-measured film, while one laboratory's films and two Te-rich glasses mostly read high. It followed the changes among bulk Ge–Ga–Se glasses, but among like tellurides it did worse than assuming none. Other temperatures are unchecked, and many such glasses soften or crystallise below 600 K.", "at_300_k_w_per_m_k": 0.137, "along_x_y_and_z_at_300_k_w_per_m_k": [0.134, 0.141, 0.134], "by_temperature_w_per_m_k": {"100 K": 0.126, "150 K": 0.132, "200 K": 0.134, "250 K": 0.136, "300 K": 0.137, "400 K": 0.137, "500 K": 0.138, "600 K": 0.138}}, "dielectric_response": {"method": "Perturbation theory in r²SCAN+rVV10 by our DFT code, on one shifted k-point, with the ions' part from the harmonic modes at Γ. One soft mode can dominate that part in a cell.", "known_error": "These weren't checked against measurements, and defect levels in a quenched cell's gap can inflate them. In 99 chalcogenide cells the electronic constant was a median 6% above that of a method in VASP, and the static one 9%.", "electronic_dielectric_constant": 7.51, "static_dielectric_constant": 9.59, "mean_born_charges_e": {"As": 1.71, "Se": -0.23}}, "run_times": ["r²SCAN+rVV10 relaxation, perturbation theory with a field and Allen–Feldman sums in our DFT code (100 atoms): 1,243 s on 16 vCPUs (AMD EPYC)."]}